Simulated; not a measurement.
{"material": "amorphous Sn₅₈Al₂₁In₂₁ oxide", "family": "amorphous oxide semiconductors", "design": {"base": "Sn", "second": "In", "second_percent": 21, "third": "Al", "third_percent": 21, "fourth": null, "fourth_percent": 0}, "nominal_atomic_percent": {"Al": 7.53, "In": 7.53, "O": 64.16, "Sn": 20.79}, "method": "One cell of this glass, which learned potentials quenched from the melt and DFT then relaxed. One cell's values scatter about the glass's. Springs kept the hot anions from pairing. So fast a quench leaves more disorder than a real glass has, and the composition may really crystallise or unmix. VASP then calculated the cells in r²SCAN+rVV10 at one k-point, without spin. A cell counts as relaxed if no force is over 0.15 eV/Å. A learned potential proposes how the ions follow a strain or a field, and directions in which it slides are pinned. That can leave one cell's modulus a fifth too high. The moduli are Voigt's averages, an upper bound. Neighbours are counted within 1.32 times the cation's usual distance to its three nearest anions, and their means are over the cations. The mean bond length averages each kind of bond's median. The formation energy is from the elements' crystals and molecules, whose runs had their own cutoff and k-meshes, with no correction. The electrons' responses are plain r²SCAN's. ε∞ is from our DFT code, by perturbation theory on a 3×3×3 mesh, with the cells as VASP had relaxed them. The ions' part of κ is VASP's, with Born charges from a finite field at one k-point. The spectrum is VASP's, of independent electrons on a 3×3×3 mesh, with the empty bands raised by HSE06's shift. Tauc's line is fitted where α is 30,000 to 200,000 per cm, and no gap is given where it ends well below the cells' lowest transitions. The index is at 633 nm, from our DFT code's ε∞, with that spectrum's dispersion.", "check_against_measurements": {"summary": "Against measurements on dense films and bulk glasses of oxides and oxynitrides, this method's mean error, and its root-mean-square error in a change, were: density 1% low and 5% (45 cases); Young's modulus 18% low and 21% (29 cases); index 1% high and 3% (34 cases); dielectric constant κ 3% low and 37% (76 cases); Tauc gap 13% low and 23% (31 cases, and 1 with no value). Over amorphous materials of all sorts, they were 1% high and 2% for 50 bond lengths, and 1% high and 13% for 53 coordination numbers. No formation energy or thermal conductivity was compared. Those cases had ε∞ from VASP's finite field at one k-point, so the index and κ with our DFT code's ε∞ haven't been compared with measurements.", "properties": {"density": {"bar": "met", "least_change_taken_as_resolved": "12%"}, "Young's modulus": {"bar": "missed, with an error in a change of 21% (23% among films), against a bar of 11% and 64% for predicting no change", "least_change_taken_as_resolved": "26%"}, "refractive index": {"bar": "missed, with an error in a change of 4.1% among films, against a bar of 3.5% and 19% for predicting no change", "least_change_taken_as_resolved": "7%"}, "dielectric constant κ": {"bar": "missed, with an error in a change of 37% (45% among films), against a bar of 15% and 90% for predicting no change", "least_change_taken_as_resolved": "57%"}, "mean bond length": {"bar": "missed, with an error in a change of 2.7% among films, against a bar of 2% and 22% for predicting no change", "least_change_taken_as_resolved": "4%"}, "mean coordination number": {"bar": "missed, with an error in a change of 13% (15% among films), against a bar of 10% and 69% for predicting no change", "least_change_taken_as_resolved": "17%"}}}, "atoms_in_the_cell": {"Al": 7, "In": 7, "O": 63, "Sn": 21}, "density_g_per_cm3": 6.072, "youngs_modulus_gpa": 125.383, "mean_coordination": 5.6, "mean_bond_length_angstrom": 2.047, "formation_energy_ev_per_atom": -2.001, "static_dielectric_constant": 13.389, "refractive_index": 2.053, "bulk_modulus_gpa": 110.661, "shear_modulus_gpa": 47.814, "electronic_dielectric_constant": 4.036, "hse06_gap_between_levels_at_gamma_ev": 2.555, "failures": [], "structure_from_the_learned_potential": {"cubic_cell_side_angstrom": 10.712, "positions_angstrom": {"Al": [[9.802, 3.249, 7.86], [3.52, 4.915, 1.011], [6.933, 2.44, 6.763], [1.899, 5.382, 3.204], [6.234, 3.346, 0.084], [5.708, 5.402, 7.874], [4.418, 7.466, 3.146]], "In": [[0.979, 5.67, 6.189], [2.698, 8.236, 0.634], [3.53, 10.28, 3.883], [10.43, 10.278, 2.729], [2.568, 3.117, 8.457], [0.626, 5.386, 10.354], [2.944, 6.413, 8.48]], "O": [[0.906, 9.065, 1.307], [0.058, 9.421, 5.922], [6.02, 1.643, 10.334], [8.318, 6.097, 1.545], [4.09, 8.207, 4.694], [4.878, 6.766, 8.808], [1.348, 8.007, 9.525], [6.239, 4.532, 9.499], [5.103, 4.05, 1.26], [6.962, 4.353, 6.774], [6.251, 1.625, 2.522], [1.359, 5.02, 8.351], [0.308, 1.261, 1.62], [3.767, 8.881, 2.271], [1.424, 0.029, 3.899], [6.506, 9.496, 2.752], [3.402, 6.178, 2.478], [10.326, 1.776, 5.764], [9.229, 1.186, 10.36], [1.997, 0.846, 10.387], [3.661, 1.396, 1.487], [7.502, 8.946, 6.3], [8.912, 10.11, 4.189], [3.069, 10.519, 5.948], [0.695, 5.884, 1.74], [9.691, 6.721, 10.115], [6.539, 0.802, 7.558], [7.314, 6.632, 8.455], [6.595, 7.339, 0.268], [0.51, 6.095, 4.211], [10.028, 9.641, 9.062], [8.161, 4.481, 3.855], [8.352, 2.271, 7.957], [2.102, 7.383, 6.879], [7.919, 3.642, 0.543], [9.2, 4.658, 8.862], [2.473, 4.867, 4.901], [4.998, 9.216, 7.597], [8.969, 9.268, 1.29], [1.314, 10.644, 7.797], [0.242, 3.445, 0.289], [5.537, 10.488, 5.039], [8.816, 1.506, 2.894], [8.184, 6.503, 5.464], [3.861, 1.331, 8.576], [4.016, 4.576, 7.516], [5.125, 4.177, 4.215], [5.161, 2.384, 6.395], [0.463, 2.441, 8.528], [4.258, 9.373, 10.271], [2.246, 2.463, 6.495], [10.114, 7.158, 6.986], [3.58, 1.917, 4.153], [2.835, 6.2, 10.656], [10.323, 3.674, 2.935], [7.573, 1.98, 5.173], [5.587, 6.411, 6.218], [7.255, 9.687, 9.756], [9.138, 7.629, 3.402], [2.935, 3.578, 10.47], [2.595, 3.874, 2.281], [9.9, 4.288, 6.367], [6.114, 6.859, 3.306]], "Sn": [[9.436, 2.541, 1.285], [7.846, 5.695, 10.288], [9.117, 8.409, 5.31], [1.241, 0.673, 5.837], [6.611, 5.423, 4.735], [8.645, 5.755, 7.229], [3.719, 3.488, 5.589], [5.661, 8.428, 5.861], [0.745, 8.666, 7.648], [7.526, 7.979, 2.059], [4.138, 0.642, 10.399], [9.712, 5.695, 2.952], [4.707, 2.735, 2.777], [4.669, 0.472, 6.912], [10.242, 8.498, 10.706], [7.163, 0.393, 3.796], [0.298, 0.684, 9.378], [9.266, 2.826, 4.481], [5.88, 8.385, 9.334], [7.582, 0.81, 9.23], [1.849, 2.388, 1.083]]}}, "structure_relaxed_by_dft": {"cubic_cell_side_angstrom": 10.711, "positions_angstrom": {"Al": [[9.794, 3.27, 7.886], [3.511, 4.912, 1.009], [6.933, 2.445, 6.77], [1.895, 5.378, 3.207], [6.234, 3.349, 0.078], [5.706, 5.402, 7.876], [4.421, 7.457, 3.134]], "In": [[0.974, 5.659, 6.196], [2.689, 8.245, 0.62], [3.551, 10.276, 3.87], [10.444, 10.262, 2.737], [2.564, 3.129, 8.458], [0.617, 5.383, 10.363], [2.937, 6.418, 8.484]], "O": [[0.894, 9.064, 1.301], [0.067, 9.41, 5.9], [6.022, 1.642, 10.341], [8.322, 6.091, 1.541], [4.1, 8.208, 4.678], [4.873, 6.762, 8.808], [1.355, 8.026, 9.515], [6.243, 4.535, 9.493], [5.098, 4.047, 1.252], [6.958, 4.359, 6.772], [6.239, 1.626, 2.539], [1.346, 5.02, 8.352], [0.302, 1.261, 1.648], [3.77, 8.871, 2.253], [1.446, 0.012, 3.886], [6.506, 9.483, 2.785], [3.405, 6.163, 2.48], [10.351, 1.763, 5.734], [9.237, 1.187, 10.358], [1.984, 0.826, 10.401], [3.657, 1.389, 1.497], [7.508, 8.933, 6.304], [8.909, 10.111, 4.185], [3.081, 10.5, 5.945], [0.696, 5.881, 1.747], [9.692, 6.729, 10.111], [6.535, 0.808, 7.572], [7.306, 6.634, 8.455], [6.595, 7.337, 0.265], [0.508, 6.095, 4.221], [10.016, 9.643, 9.035], [8.159, 4.478, 3.859], [8.352, 2.279, 7.961], [2.102, 7.379, 6.869], [7.919, 3.642, 0.538], [9.19, 4.67, 8.871], [2.461, 4.848, 4.898], [5.004, 9.212, 7.597], [8.947, 9.278, 1.28], [1.318, 10.641, 7.786], [0.235, 3.443, 0.292], [5.548, 10.497, 5.048], [8.796, 1.521, 2.899], [8.196, 6.506, 5.446], [3.855, 1.34, 8.587], [4.017, 4.581, 7.511], [5.127, 4.174, 4.217], [5.163, 2.389, 6.4], [0.461, 2.444, 8.519], [4.266, 9.378, 10.264], [2.259, 2.447, 6.5], [10.11, 7.161, 7.006], [3.578, 1.915, 4.159], [2.827, 6.195, 10.656], [10.327, 3.678, 2.943], [7.583, 1.979, 5.188], [5.592, 6.416, 6.217], [7.263, 9.681, 9.748], [9.143, 7.637, 3.389], [2.927, 3.569, 10.478], [2.594, 3.867, 2.285], [9.886, 4.277, 6.371], [6.118, 6.852, 3.297]], "Sn": [[9.429, 2.541, 1.292], [7.851, 5.693, 10.287], [9.115, 8.415, 5.297], [1.262, 0.666, 5.82], [6.609, 5.422, 4.732], [8.638, 5.768, 7.225], [3.719, 3.49, 5.593], [5.661, 8.435, 5.857], [0.748, 8.666, 7.633], [7.522, 7.982, 2.048], [4.134, 0.645, 10.403], [9.71, 5.699, 2.955], [4.698, 2.743, 2.78], [4.665, 0.479, 6.918], [10.223, 8.516, 10.693], [7.163, 0.4, 3.801], [0.302, 0.686, 9.359], [9.269, 2.829, 4.487], [5.885, 8.378, 9.325], [7.589, 0.808, 9.234], [1.838, 2.379, 1.095]]}}, "run_times": ["r²SCAN response to a field in our DFT code, 4 runs (98 to 103 atoms): 26 to 28 s each on one H100."]}